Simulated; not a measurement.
{"formula": "Al8SiO14", "space_group": "Pmc2_1", "property": "electric field gradients and quadrupole couplings", "method": {"name": "r²SCAN", "program": "dft", "known_error": "In our tests on 74 crystals, 83 quadrupole couplings of various elements lay typically 10% from the measured ones, and within 25% four times in five, though small ones can be far off."}, "notes": ["The gradients are for atoms at rest. Vzz is the tensor's principal value of largest size. A coupling is the size of eQVzz/h, for the isotope's tabulated quadrupole moment Q (Stone, IAEA, INDC(NDS)-0833, 2021). A site's number counts its element's sites in the structure's order.", "The remaining notes are on the crystal's structure and ground state.", "The gap in r²SCAN is typically 20 to 30% too narrow, by our tests."], "caution": "Some of these results are doubtful; see the notes after them.", "structure": {"cell": {"a": 2.938, "b": 7.688, "c": 22.99}, "sites": [["Al", "2a", 0, -0.003, 0], ["Al", "2a", 0, 0.0632, 0.1306], ["Al", "2a", 0, 0.1047, 0.7964], ["Al", "2a", 0, 0.4414, 0.6987], ["Al", "2a", 0, 0.4845, 0.825], ["Al", "2b", 0.5, 0.2684, 0.5858], ["Al", "2b", 0.5, 0.2302, 0.2442], ["Al", "2b", 0.5, 0.2459, 0.9108], ["Si", "2a", 0, 0.3737, 0.0292], ["O", "2a", 0, 0.1611, 0.8708], ["O", "2a", 0, 0.1587, 0.1964], ["O", "2a", 0, 0.2028, 0.5352], ["O", "2a", 0, 0.1802, 0.0597], ["O", "2a", 0, 0.3202, 0.7657], ["O", "2a", 0, 0.3447, 0.6295], ["O", "2a", 0, 0.3165, 0.2896], ["O", "2a", 0, 0.3426, 0.9605], ["O", "2b", 0.5, 0.0059, 0.2797], ["O", "2b", 0.5, 0.0523, 0.6199], ["O", "2b", 0.5, 0.0488, 0.964], ["O", "2b", 0.5, 0.4492, 0.8653], ["O", "2b", 0.5, 0.4409, 0.2008], ["O", "2b", 0.5, 0.4699, 0.0471]], "relaxed_in": "r²SCAN", "starting_structure": "a calculated one from the Materials Project"}, "values": {"sites": {"Al1": {"Vzz_1e21_V_per_m2": 4.8, "asymmetry": 0.02, "Vzz_axis": "at 76° to its shortest bond (to O)", "isotope": "27Al", "quadrupole_coupling_size_MHz": 17.0, "highest_NQR_line_MHz": 5.1}, "Al2": {"Vzz_1e21_V_per_m2": 4.1, "asymmetry": 0.5, "Vzz_axis": "at 87° to its shortest bond (to O)", "isotope": "27Al", "quadrupole_coupling_size_MHz": 14.5, "highest_NQR_line_MHz": 4.17}, "Al3": {"Vzz_1e21_V_per_m2": 1.55, "asymmetry": 0.77, "Vzz_axis": "at 83° to its shortest bond (to O)", "isotope": "27Al", "quadrupole_coupling_size_MHz": 5.48, "highest_NQR_line_MHz": 1.51}, "Al4": {"Vzz_1e21_V_per_m2": 2.27, "asymmetry": 0.7, "Vzz_axis": "at 59° to its shortest bond (to O)", "isotope": "27Al", "quadrupole_coupling_size_MHz": 8.06, "highest_NQR_line_MHz": 2.24}, "Al5": {"Vzz_1e21_V_per_m2": 2.28, "asymmetry": 0.36, "Vzz_axis": "towards a neighbouring O", "isotope": "27Al", "quadrupole_coupling_size_MHz": 8.07, "highest_NQR_line_MHz": 2.37}, "Al6": {"Vzz_1e21_V_per_m2": 2.28, "asymmetry": 0.7, "Vzz_axis": "towards a neighbouring O", "isotope": "27Al", "quadrupole_coupling_size_MHz": 8.08, "highest_NQR_line_MHz": 2.24}, "Al7": {"Vzz_1e21_V_per_m2": -0.67, "asymmetry": 0.68, "Vzz_axis": "along a", "isotope": "27Al", "quadrupole_coupling_size_MHz": 2.39, "highest_NQR_line_MHz": 0.666}, "Al8": {"Vzz_1e21_V_per_m2": 1.12, "asymmetry": 0.49, "Vzz_axis": "at 53° to its shortest bond (to O)", "isotope": "27Al", "quadrupole_coupling_size_MHz": 3.99, "highest_NQR_line_MHz": 1.15}, "Si": {"Vzz_1e21_V_per_m2": -2.62, "asymmetry": 0.64}, "O1": {"Vzz_1e21_V_per_m2": -5.12, "asymmetry": 0.04, "isotope": "17O", "quadrupole_coupling_size_MHz": 3.17, "highest_NQR_line_MHz": 0.95}, "O2": {"Vzz_1e21_V_per_m2": -4.77, "asymmetry": 0.26, "isotope": "17O", "quadrupole_coupling_size_MHz": 2.95, "highest_NQR_line_MHz": 0.874}, "O3": {"Vzz_1e21_V_per_m2": -4.69, "asymmetry": 0.06, "isotope": "17O", "quadrupole_coupling_size_MHz": 2.9, "highest_NQR_line_MHz": 0.871}, "O4": {"Vzz_1e21_V_per_m2": -7.6, "asymmetry": 0.68, "isotope": "17O", "quadrupole_coupling_size_MHz": 4.71, "highest_NQR_line_MHz": 1.31}, "O5": {"Vzz_1e21_V_per_m2": -5.99, "asymmetry": 0.01, "isotope": "17O", "quadrupole_coupling_size_MHz": 3.71, "highest_NQR_line_MHz": 1.11}, "O6": {"Vzz_1e21_V_per_m2": -4.77, "asymmetry": 0.09, "isotope": "17O", "quadrupole_coupling_size_MHz": 2.95, "highest_NQR_line_MHz": 0.884}, "O7": {"Vzz_1e21_V_per_m2": -4.6, "asymmetry": 0.04, "isotope": "17O", "quadrupole_coupling_size_MHz": 2.85, "highest_NQR_line_MHz": 0.853}, "O8": {"Vzz_1e21_V_per_m2": -5.79, "asymmetry": 0.95, "isotope": "17O", "quadrupole_coupling_size_MHz": 3.58, "highest_NQR_line_MHz": 0.956}, "O9": {"Vzz_1e21_V_per_m2": -5.06, "asymmetry": 0.18, "isotope": "17O", "quadrupole_coupling_size_MHz": 3.13, "highest_NQR_line_MHz": 0.934}, "O10": {"Vzz_1e21_V_per_m2": -4.71, "asymmetry": 0.14, "isotope": "17O", "quadrupole_coupling_size_MHz": 2.92, "highest_NQR_line_MHz": 0.872}, "O11": {"Vzz_1e21_V_per_m2": -4.82, "asymmetry": 0.19, "isotope": "17O", "quadrupole_coupling_size_MHz": 2.99, "highest_NQR_line_MHz": 0.889}, "O12": {"Vzz_1e21_V_per_m2": -4.54, "asymmetry": 0.19, "isotope": "17O", "quadrupole_coupling_size_MHz": 2.81, "highest_NQR_line_MHz": 0.838}, "O13": {"Vzz_1e21_V_per_m2": -4.1, "asymmetry": 0.23, "isotope": "17O", "quadrupole_coupling_size_MHz": 2.54, "highest_NQR_line_MHz": 0.754}, "O14": {"Vzz_1e21_V_per_m2": 9.94, "asymmetry": 0.92, "isotope": "17O", "quadrupole_coupling_size_MHz": 6.15, "highest_NQR_line_MHz": 1.65}}}, "ground_state": {"method": "r²SCAN", "program": "dft", "energy_above_hull_meV_per_atom": 104, "magnetic_order": "none"}, "notes_on_the_results": {"notes": ["By Löwdin's projections, Al1's p orbital along the axis of Vzz holds 0.35 electrons, and the two across it 0.39 each on average; Al2's p orbital along the axis of Vzz holds 0.37 electrons, and the two across it 0.39 each on average; Al6's p orbital along the axis of Vzz holds 0.39 electrons, and the two across it 0.41 each on average. These counts move charge from anions to cations, so they compare only between sites with like neighbours, and to about 0.03 electron. In our tests an imbalance of under 0.2 electron followed the gradient poorly.", "Where the asymmetry is near 1, Vzz's sign and axis say little."]}, "run_times": {"this_property": ["r²SCAN single point with electric field gradients (46 atoms, 80 k-points): 29 s on 16 vCPUs (AMD EPYC).", "r²SCAN single point (46 atoms, 80 k-points): 35 s on 16 vCPUs (AMD EPYC).", "Together these used 17 vCPU-minutes."]}}